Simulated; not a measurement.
{"conductor": "Hf (hcp)", "boundary": "(30-34)[1-210] symmetric tilt boundary", "disorientation_deg": 72, "series": ["The resistance of grain boundaries in Hf (hcp): symmetric tilt about [1-210]", "The resistance of grain boundaries in Hf (hcp): twins by 180° about the boundary's normal", "The resistance of the (30-34)[1-210] symmetric tilt boundary in hcp conductors"], "method": "Landauer transmission at zero bias between two semi-infinite perfect crystals, from plane-wave PAW DFT in our DFT code, in r²SCAN, PBEsol, LAK (the meta-GGA of Lebeda, Aschebrock and Kümmel) and PBEsol+SOC (with spin–orbit coupling), all on one structure. The junction's potential comes from a slab of 154 atoms, with about 15 Å or more of each crystal, k-points that span 38 Å or more, a Gaussian smearing of 0.1 eV and no search for lower electronic states. Each crystal's potential comes from a bulk run of its own. The plane waves fade out smoothly around 330 eV in r²SCAN, 300 eV in PBEsol, 570 eV in LAK and 300 eV in PBEsol+SOC. The conductance per area, G, is averaged over the electrons' energies at 300 K, with the atoms at rest, and is summed over 349 inequivalent k-points in r²SCAN, which the program refined. With G₁ and G₂ the perfect crystals' ballistic conductances, the specific resistance is 1/G − (1/G₁ + 1/G₂)/2, a formula that takes the arriving electrons' directions to be randomised. 1 fΩ m² is 10⁻¹⁵ Ω m². In r²SCAN, PBEsol, LAK and PBEsol+SOC we left out the program's second self-consistent run, at 300 K and on refined k-points.", "structure_found_by": "The clean boundary is flat, ordered and at 0 K. 4,719 trials on interatomic potentials, ranked by the learned potential PET-MAD, proposed its forms. r²SCAN relaxed the best in a periodic bicrystal, whose boundaries are about 16 Å apart, and this is the lowest that ended soundly, or the simplest that ties with it. It was then set between two perfect crystals at r²SCAN's lattice, which were held at the offset of that bicrystal's grains, and r²SCAN relaxed the 28 Å between them again, in a slab with about 7 Å or more of each.", "tests": "On 15 ordered grain boundaries in 11 conductors, 25 Å of each crystal in the slab changed the resistance by at most 0.5%. Relaxing a region about 10 Å thicker around each of those boundaries changed its resistance by at most 2%. As a second code, SIESTA with TBtrans repeated 200 of our smaller ordered boundaries in PBEsol, on the same structures and by the same formula. Of those, 95 had a guest, and 183 were drawn at random. It gave no result on 2 more. Our DFT code's whole resistance differed from SIESTA's by a median 1.3%, and by at most 20%.", "lab_check": "This method missed its lab check. As a share of what measured polycrystals show for each boundary crossed, which is itself uncertain by up to twofold, the median resistance of clean coincidence boundaries was about 90% in Al, 20% in Cu and 20% in Ni. Against less certain measurements it was about 50% in Au and 80% in Mo. Aluminium's coherent twin resisted 9 times as much as in its one measurement, in each of two programs. Earlier studies by this method missed too, as real boundaries in bulk metals resisted more than the calculated ones.", "doubts": ["Some of these results are doubtful; see the notes after them."], "results": {"r²SCAN": {"specific_resistance_fOhm_m2": 2.94, "conductance_per_fOhm_m2": 0.2078, "perfect_crystal's_ballistic_conductance_per_fOhm_m2": 0.533, "percent_of_channels_reflected": 61.0, "program's_estimate_of_the_k_sum's_error_in_the_conductance_percent": 0.8}, "PBEsol": {"specific_resistance_fOhm_m2": 2.84, "conductance_per_fOhm_m2": 0.2142, "perfect_crystal's_ballistic_conductance_per_fOhm_m2": 0.547, "percent_of_channels_reflected": 60.8, "program's_estimate_of_the_k_sum's_error_in_the_conductance_percent": 0.7}, "LAK": {"specific_resistance_fOhm_m2": 2.85, "conductance_per_fOhm_m2": 0.2092, "perfect_crystal's_ballistic_conductance_per_fOhm_m2": 0.519, "percent_of_channels_reflected": 59.7, "program's_estimate_of_the_k_sum's_error_in_the_conductance_percent": 0.8}, "PBEsol+SOC": {"specific_resistance_fOhm_m2": 2.83, "conductance_per_fOhm_m2": 0.2127, "perfect_crystal's_ballistic_conductance_per_fOhm_m2": 0.536, "percent_of_channels_reflected": 60.3, "program's_estimate_of_the_k_sum's_error_in_the_conductance_percent": 0.9}}, "range_across_methods_as_percent_of_their_mean": 3.5, "resistivity_that_one_such_boundary_across_a_line_every_10_nm_would_add_uOhm_cm": {"r²SCAN": 29.4, "PBEsol": 28.4, "LAK": 28.5, "PBEsol+SOC": 28.3}, "copper_calculated_likewise": {"boundary": "Σ5 (210)[001] symmetric tilt boundary", "specific_resistance_fOhm_m2": {"r²SCAN": 0.142, "PBEsol": 0.14, "LAK": 0.146}, "this_boundary's_over_that": {"r²SCAN": 21, "PBEsol": 20, "LAK": 20}}, "the_boundary": {"about": "In r²SCAN, for the clean boundary in the periodic bicrystal. A bond joins atoms within 3.84 Å. An atom is disturbed if its neighbours lie, as a root mean square, over a tenth of the shortest bond from their places in either grain.", "lattice_constants_A": [3.198, 3.198, 5.047], "energy_J_m2": 0.798, "excess_volume_A3_per_A2": 0.09, "repeat's_area_A2": 60.0, "the_boundary's_plane_is": "a glide plane", "disturbed_atoms_per_nm2": 20.0, "net_bonds_missing_per_nm2": 0.0, "shortest_distances_A": {"bicrystal": {"Hf–Hf": 2.84}, "bulk": {"Hf–Hf": 3.13}}}, "its_electrons": {"method": "r²SCAN", "percent_reflected_at_0.15_eV_below_the_Fermi_level_at_it_and_0.15_eV_above": [60, 61, 62]}, "structure": {"repeat_in_the_plane_A": [[3.1985, 0.0, 0.0], [0.0, 18.7609, 0.0]], "lower_crystal": {"fills_the_heights_below_A": 1.908, "vectors_A": [[-3.1985, 0.0, 0.0], [0.0, -18.7609, 0.0], [1.5992, -5.7083, 0.7451]], "atoms_A": [["Hf", -1.599, 3.399, 8.241], ["Hf", 0.0, 5.981, 7.496]]}, "atoms_between_A": [["Hf", 1.599, 11.534, 2.257], ["Hf", 1.599, 8.408, 2.275], ["Hf", 0.0, 5.821, 3.027], ["Hf", 0.0, 2.701, 3.035], ["Hf", 1.599, 0.133, 3.791], ["Hf", 1.599, 15.778, 3.776], ["Hf", 0.0, 13.189, 4.491], ["Hf", 0.0, 10.042, 4.485], ["Hf", 1.599, 7.447, 5.25], ["Hf", 1.599, 4.319, 5.283], ["Hf", 0.0, 1.761, 6.058], ["Hf", 0.0, 17.428, 6.048], ["Hf", 1.599, 14.843, 6.728], ["Hf", 1.599, 11.694, 6.693], ["Hf", 0.0, 9.077, 7.447], ["Hf", 0.0, 5.938, 7.499], ["Hf", 1.599, 3.387, 8.315], ["Hf", 1.599, 0.296, 8.349], ["Hf", 0.0, 13.368, 8.908], ["Hf", 0.0, 16.494, 9.017], ["Hf", 1.599, 10.724, 9.609], ["Hf", 1.599, 7.573, 9.689], ["Hf", 0.0, 5.032, 10.539], ["Hf", 0.0, 1.895, 10.608], ["Hf", 1.599, 15.012, 11.191], ["Hf", 1.599, 18.074, 11.413], ["Hf", 0.0, 12.341, 11.734], ["Hf", 0.0, 9.241, 11.835], ["Hf", 1.599, 6.799, 12.733], ["Hf", 1.599, 3.565, 12.753], ["Hf", 0.0, 0.84, 13.766], ["Hf", 0.0, 16.522, 13.8], ["Hf", 1.599, 13.844, 13.851], ["Hf", 1.599, 10.811, 13.907], ["Hf", 0.0, 5.527, 14.942], ["Hf", 0.0, 8.528, 15.206], ["Hf", 1.599, 2.923, 15.515], ["Hf", 0.0, 12.303, 15.96], ["Hf", 1.599, 17.908, 16.269], ["Hf", 1.599, 14.907, 16.533], ["Hf", 0.0, 1.431, 17.568], ["Hf", 0.0, 4.463, 17.624], ["Hf", 1.599, 7.142, 17.675], ["Hf", 1.599, 10.221, 17.709], ["Hf", 0.0, 12.946, 18.723], ["Hf", 0.0, 16.179, 18.742], ["Hf", 1.599, 18.621, 19.64], ["Hf", 1.599, 2.96, 19.741], ["Hf", 0.0, 8.694, 20.062], ["Hf", 0.0, 5.632, 20.284], ["Hf", 1.599, 11.275, 20.867], ["Hf", 1.599, 14.413, 20.936], ["Hf", 0.0, 16.953, 21.787], ["Hf", 0.0, 1.344, 21.866], ["Hf", 1.599, 7.114, 22.458], ["Hf", 1.599, 3.987, 22.567], ["Hf", 0.0, 9.676, 23.126], ["Hf", 0.0, 12.768, 23.16], ["Hf", 1.599, 15.318, 23.976], ["Hf", 1.599, 18.458, 24.028], ["Hf", 0.0, 2.314, 24.782], ["Hf", 0.0, 5.463, 24.748], ["Hf", 1.599, 8.048, 25.427], ["Hf", 1.599, 11.142, 25.417], ["Hf", 0.0, 13.7, 26.192], ["Hf", 0.0, 16.828, 26.226], ["Hf", 1.599, 0.662, 26.99], ["Hf", 1.599, 3.809, 26.984], ["Hf", 0.0, 6.398, 27.7], ["Hf", 0.0, 9.514, 27.685], ["Hf", 1.599, 12.082, 28.44], ["Hf", 1.599, 15.201, 28.448], ["Hf", 0.0, 17.789, 29.2], ["Hf", 0.0, 2.153, 29.218]], "upper_crystal": {"fills_the_heights_above_A": 29.567, "vectors_A": [[3.1985, 0.0, 0.0], [0.0, 18.7609, 0.0], [-1.5992, 5.7083, 0.7451]], "atoms_A": [["Hf", 1.599, 15.361, 23.979], ["Hf", 0.0, 12.78, 23.234]]}}, "notes_on_the_results": {"doubts": ["In the transmission's longer slab r²SCAN leaves a force of 0.12 eV/Å on a relaxed atom."]}, "run_times": ["r²SCAN relaxation between two leads, in our DFT code (110 atoms): 224 s on 32 vCPUs (AMD EPYC).", "r²SCAN transmission in our DFT code (154 atoms): 143 s on one H100.", "PBEsol transmission in our DFT code (154 atoms): 136 s on one H100.", "LAK transmission in our DFT code (154 atoms): 180 s on one H100.", "PBEsol+SOC transmission in our DFT code (154 atoms): 873 s on one H100."]}